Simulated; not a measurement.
{"formula": "Rb2ZrTeS2", "space_group": "Cmcm", "property": "relaxed structure and formation energy", "method": {"name": "r²SCAN+rVV10", "program": "dft"}, "notes": ["A learned potential took the relaxation's first steps, and DFT finished it. No distortion of lower symmetry was looked for, except any that an order of spins or orbitals brings, so the crystal may be unstable against one.", "The values with spin–orbit coupling rest on a further run, with no atom moved. All the others leave it out.", "The hull is built from a list of measured and predicted phases of these elements, in the same method. Most of those were relaxed by a learned potential and then loosely by DFT, which in a few left the potential's cell as it was.", "In our tests the cohesive energies of 22 transition metals missed by 0.4 eV per atom on average, and a compound carries its elements' errors in proportion.", "The formation energy is relative to bcc Rb, ω-Zr (lower in r²SCAN+rVV10 than its usual form), trigonal Te and orthorhombic S₈.", "Our list of phases has no other structure of this formula, so none was compared.", "The gap in r²SCAN+rVV10 is typically 20 to 30% too narrow, by our tests."], "structure": {"cell": {"a": 12.032, "b": 9.574, "c": 6.841}, "sites": [["Rb", "8g", 0.1669, 0.1841, 0.25], ["Zr", "4c", 0, 0.5727, 0.25], ["Te", "4c", 0, 0.8563, 0.25], ["S", "8e", 0.3576, 0, 0]], "relaxed_in": "r²SCAN+rVV10", "before_relaxation": {"source": "a guess, made by putting other elements into another crystal's structure, and relaxing or resizing it with learned potentials", "space_group": "Cmcm", "cell": {"a": 12.319, "b": 9.613, "c": 6.886}, "sites": [["Rb", "8g", 0.1696, 0.1797, 0.25], ["Zr", "4c", 0, 0.5716, 0.25], ["Te", "4c", 0, 0.8546, 0.25], ["S", "8e", 0.3613, 0, 0]]}}, "values": {"formation_energy_eV_per_atom": -1.61, "energy_above_hull_meV_per_atom": 0, "cohesive_energy_eV_per_atom": 4.33, "band_gap_eV": 1.51, "gap_is_direct": true, "least_direct_gap_eV": 1.51, "density_g_per_cm3": 3.83, "volume_Å3_per_atom": 32.83, "magnetic_order": "none", "formation_energy_with_spin_orbit_eV_per_atom": -1.609, "band_gap_with_spin_orbit_eV": 1.47, "least_direct_gap_with_spin_orbit_eV": 1.47, "dimensions_of_bonding": 3, "is_polar": false, "nearest_neighbours_Å": {"Zr–S": 2.52, "Zr–Te": 2.71, "Rb–S": 3.36}, "neighbours": {"Rb": "4 S (2 at 3.36 and 2 at 3.49 Å), 4 Te (1 at 3.73, 2 at 3.99 and 1 at 4.33 Å), 3 Rb (1 at 4.02 and 2 at 4.16 Å) and 2 Zr at 4.15 and 4.23 Å", "Zr": "4 S at 2.52 Å and 1 Te at 2.71 Å [ZrS₄Te square pyramid]", "Te": "1 Zr at 2.71 Å and 8 Rb (2 at 3.73, 4 at 3.99 and 2 at 4.33 Å)", "S": "2 Zr at 2.52 Å (94° apart) and 4 Rb (2 at 3.36 and 2 at 3.49 Å)"}, "shortest_distances_of_other_pairs_Å": {"Zr–Zr": 3.69}, "lowest_mixture_of_other_formulas": [{"formula": "Rb2ZrS3", "space_group": "C2/c", "share_of_atoms": 0.4, "formation_energy_eV_per_atom": -1.735, "structure_is_from": "Alexandria"}, {"formula": "Rb4ZrTe4", "space_group": "P4_2/nmc", "share_of_atoms": 0.3, "formation_energy_eV_per_atom": -1.233, "structure_is_from": "Alexandria"}, {"formula": "RbZr2S4", "space_group": "P2/m", "share_of_atoms": 0.233, "formation_energy_eV_per_atom": -1.843, "structure_is_by_analogy": true}, {"formula": "Rb2Te2", "space_group": "Pbam", "share_of_atoms": 0.067, "formation_energy_eV_per_atom": -1.033, "structure_is_from": "the Materials Project"}], "energy_above_that_mixture_meV_per_atom": -48}, "notes_on_the_results": {"notes": ["Through its 1 Te and 4 S, Zr shares edges with 2 Zr. That count leaves out Rb.", "The relaxed crystal is itself among the listed phases, one built by analogy with a form of Rb₂TiTeS₂.", "No moments survive from a start with parallel spins.", "The band gap is direct, at the zone-boundary point k = (1, 0, 0). Here k is in the reciprocal axes of the conventional cell."], "on_the_method": {"known_error": "On compounds with a large volume per atom in our tests, it missed measured formation enthalpies by 0.06 eV per atom and volumes by 1.7% on average. Its competing phases and elements may have used any of our builds. Put on one zero, their energies agreed within 0.13 meV per atom in nine of ten, but about one magnetic run in fifty ended in another state."}}, "run_times": {"relaxation_and_ground_state": ["The learned potential PET-MAD, first guess at the structure, which DFT may not use (12 atoms): 8 s on 4 vCPUs (AMD EPYC).", "r²SCAN+rVV10 single point, 3 runs (12 atoms): from 11 s (3×3×3 k-mesh) to 18 s (90 k-points) on 4 vCPUs (Intel Xeon), summing to 45 s.", "r²SCAN+rVV10 relaxation (12 atoms, 24 k-points, 6 steps): 21 s on 4 vCPUs (Intel Xeon).", "r²SCAN+rVV10 single point with band energies (12 atoms, 24 k-points, bands at 58 k-points): 9 s on 16 vCPUs (Intel Xeon).", "r²SCAN+rVV10 single point with band energies (12 atoms, 24 k-points, bands at 4 k-points): 7 s on 4 vCPUs (Intel Xeon).", "r²SCAN+rVV10+SOC single point with band energies (12 atoms, 3×3×3 k-mesh, bands at 10 k-points): 9 s on 16 vCPUs (Intel Xeon).", "Together these used 10 vCPU-minutes."]}}